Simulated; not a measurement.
{"formula": "Sc5PtAl4", "space_group": "P4/mmm", "property": "electric field gradients and quadrupole couplings", "method": {"name": "r²SCAN", "program": "dft", "known_error": "These runs use's own PAW data, which differ from the ground state's."}, "notes": ["The gradients are for atoms at rest. Vzz is the tensor's principal value of largest size. A coupling is the size of eQVzz/h, for the isotope's tabulated quadrupole moment Q (Stone, IAEA, INDC(NDS)-0833, 2021). A site's number counts its element's sites in the structure's order.", "Spin–orbit coupling is left out, which can move the gradients at and beside Pt. In our tests it moved some heavy elements' by next to nothing, and Bi's in Bi₂Se₃ by over half.", "We haven't compared a gradient at Pt with measurement, so the known error doesn't cover it."], "caution": "Some of these results are doubtful; see the notes after them.", "values": {"sites": {"Sc1": {"Vzz_1e21_V_per_m2": -0.04}, "Sc2": {"Vzz_1e21_V_per_m2": -0.09, "asymmetry": 0.0, "isotope": "45Sc", "quadrupole_coupling_size_MHz": 0.504, "highest_NQR_line_MHz": 0.108}, "Sc3": {"Vzz_1e21_V_per_m2": 0.78, "asymmetry": 0.0, "isotope": "45Sc", "quadrupole_coupling_size_MHz": 4.16, "highest_NQR_line_MHz": 0.891}, "Pt": {"Vzz_1e21_V_per_m2": -12.6, "asymmetry": 0.0, "Vzz_axis": "along c"}, "Al1": {"Vzz_1e21_V_per_m2": -0.01}, "Al2": {"Vzz_1e21_V_per_m2": 0.24, "asymmetry": 0.0, "isotope": "27Al", "quadrupole_coupling_size_MHz": 0.863, "highest_NQR_line_MHz": 0.259}}}, "structure": {"cell": {"a": 3.383, "c": 16.485}, "sites": [["Sc", "1a", 0, 0, 0], ["Sc", "2g", 0, 0, 0.2034], ["Sc", "2g", 0, 0, 0.407], ["Pt", "1d", 0.5, 0.5, 0.5], ["Al", "2h", 0.5, 0.5, 0.1017], ["Al", "2h", 0.5, 0.5, 0.3046]], "relaxed_in": "r²SCAN", "starting_structure": "a calculated one from the Alexandria database"}, "ground_state": {"method": "r²SCAN", "program": "dft", "energy_above_hull_meV_per_atom": 32, "magnetic_order": "none"}, "notes_on_the_results": {"notes": ["By Löwdin's projections in the DFT code, Pt's d orbitals hold 8.99 electrons, and dxy + dx²−y² − (dxz + dyz)/2 − dz² is +0.03, with z along the axis of Vzz. These counts move charge from anions to cations, so they compare only between sites with like neighbours, and to about 0.03 electron. A positive imbalance makes Vzz more positive, but uneven p orbitals, which aren't counted, often outweigh it.", "The gradient at Pt is what is left of large parts that cancel.", "At Sc1, Sc2, Sc3, Al1 and Al2, a coarser mesh of k-points may change the gradient by up to a quarter, or by 0.04 × 10²¹ V/m² where it is small.", "At Sc1 the asymmetry comes out as 0.00, and 45Sc's coupling and highest NQR line as 0.201 and 0.043 MHz. Only Vzz is given as a value, and it shows only that the gradient is near zero, since in a metal so small a one may be mostly the k-mesh's noise.", "At Al1 the asymmetry comes out as 0.00, and 27Al's coupling and highest NQR line as 0.021 and 0.006 MHz. Only Vzz is given as a value, and it shows only that the gradient is near zero, since in a metal so small a one may be mostly the k-mesh's noise."]}, "run_times": {"this_property": ["r²SCAN single point with electric field gradients (10 atoms, 2,166 k-points): 40 s on 4 vCPUs (Intel Xeon).", "r²SCAN single point with electric field gradients on a coarser k-mesh as a check (10 atoms, 1,014 k-points): 57 s on 4 vCPUs (Intel Xeon).", "r²SCAN single point (10 atoms, 484 k-points): 16 s on 4 vCPUs (AMD EPYC).", "Together these used 7.5 vCPU-minutes."]}}